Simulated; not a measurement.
{"formula": "La3NiAl2O9", "space_group": "P-3m1", "property": "orbital make-up of the electronic states", "method": {"name": "r²SCAN+U (U = 2.4 eV on Ni), with Löwdin's projections of the states", "program": "our DFT code", "known_error": "In our tests on eleven compounds of Cr to Ni, VASP's U, which acts on other orbitals than our DFT code's, gave the d states 1 to 9 points more of the valence edge, in one made the lowest empty state another band's, and moved the d states' centre up by up to 0.4 eV and the anion's p down by up to 0.6 in the five where those were compared, while another choice of orbitals often changes a share by 10 to 60% of itself."}, "notes": ["Our DFT code projects the states on free atoms' orbitals, made orthogonal by Löwdin's method, and our own script averages over energy, so counts and shares are approximate.", "A shell's centre is the mean energy of the middle 80% of its filled states, over all its element's atoms, and its marks are the means around their 10% and 90% points. Its count includes its share of the bonds, so a formally empty shell has one too.", "What a shell has below the lowest energy that is counted, as in the 2s bands of N, O and F, is left out, so its count can be short.", "Energies are from the Fermi level, and states are counted down to −12 eV. A shell may have gaps between its marks, so its centre is a mean and needn't be a level. Weight in a distant band can pull a mark far out, and the centre too.", "The U lowers the filled states of the shell that it acts on and raises the empty ones, so these figures depend on its size.", "Densities of states are of both spins, and are converged to about 5%, except beside narrow peaks and in dips. Those at the Fermi level are averaged over about 0.1 eV, so beside a steep edge they take in its tail.", "The rest of the states lies in shells that aren't named, such as most elements' outer s, or in no orbital, as between the atoms. Most metals' empty p shells aren't projected on, so their neighbours' counts and shares take in part of that weight.", "The d shell of La is wide enough to take in part of the neighbours' states, so its weight in the filled states and at the Fermi level can be too high.", "The f shell of La is empty in the free atom, so its count is mixed in from other states, and its weight in the filled states and at the Fermi level depends much on the projection.", "The remaining notes are on the crystal's structure and ground state.", "r²SCAN+U can choose the wrong magnetic order, or give one to a crystal that really has none."], "caution": "The crystal's structure or ground state is in some doubt; see the notes after the results.", "values": {"filled_shells": {"La 5d": {"electrons_per_atom": 1.1, "centre_eV": -3.43, "lower_mark_eV": -5.5, "upper_mark_eV": -1.6}, "La 4f": {"electrons_per_atom": 0.2, "centre_eV": -2.41, "lower_mark_eV": -5.0, "upper_mark_eV": -1.2}, "Ni 3d": {"electrons_per_atom": 8.0, "centre_eV": -3.67, "lower_mark_eV": -5.7, "upper_mark_eV": -1.3}, "Al 3p": {"electrons_per_atom": 0.6, "centre_eV": -4.83, "lower_mark_eV": -6.3, "upper_mark_eV": -2.4}, "O 2p": {"electrons_per_atom": 5.0, "centre_eV": -3.05, "lower_mark_eV": -5.7, "upper_mark_eV": -1.2}}, "states_at_the_fermi_level_per_eV_per_atom": 0.11, "mean_states_per_eV_per_atom_in_ranges_from_the_fermi_level": {"−1.5 to 0 eV": 0.43, "−0.3 to 0 eV": 0.11, "0 to 0.3 eV": 0.22, "0 to 1.5 eV": 0.044}, "shares_at_the_fermi_level_percent": {"O 2p": 63, "Ni 3d": 31, "Al 3p": 1, "the rest": 4}, "states_at_the_fermi_level_per_eV_per_atom_of_its_element": {"La 5d": 0.002, "La 4f": 0.002, "Ni 3d": 0.5, "Al 3p": 0.009, "O 2p": 0.11}}, "structure": {"cell": {"a": 5.375, "c": 6.609}, "sites": [["La", "1a", 0, 0, 0], ["La", "2d", "1/3", "2/3", 0.3409], ["Ni", "1b", 0, 0, 0.5], ["Al", "2d", "1/3", "2/3", 0.8415], ["O", "3e", 0.5, 0, 0], ["O", "6i", 0.1702, 0.8298, 0.6694]], "relaxed_in": "r²SCAN+U (U = 2.4 eV on Ni)", "starting_structure": "a calculated one from the Alexandria database"}, "ground_state": {"method": "r²SCAN+U", "program": "our DFT code", "energy_above_hull_meV_per_atom": 43, "magnetic_order": "ferromagnetic", "kind_of_order_is_decided_in_this_method": false}, "notes_on_the_results": {"notes": ["Within 1.5 eV of the Fermi level the density of states, per eV and atom and averaged over about 0.1 eV, is highest (1.19) at −1.15 eV. It stays above half of that from −2.48 to −0.98 eV, which reaches beyond those 1.5 eV. Within 1.5 eV of the Fermi level it is lowest (0.000) at the upper end of that range.", "The remaining notes are on the crystal's structure and ground state.", "The magnetic order is undecided, since the lowest states are too close to rank with confidence.", "The Ni ions lie on a symmetry axis and, by a rough count from the net moment, may have their d level partly filled, and no run started from a Jahn–Teller distortion that alternates from ion to ion. So r²SCAN+U could have missed a gap that needs such a distortion, or an order of the orbitals or charges.", "The electrons with a U may settle in several states, and this is the lowest that a search found in this cell.", "The ground state's Fermi level lies about 0.3 eV below a gap of about 2.4 eV, with 1 hole between them for every 15 atoms.", "The crystal comes out as a metal with its U, which suits insulators: a U favours moments, and an order of charges or orbitals that would open a gap can be missed."]}, "run_times": {"this_property": ["Our DFT code, r²SCAN+U single point with density of states (15 atoms, 384 k-points, 1,960-point k-mesh for the density of states, spin-polarised): 50 s on 16 vCPUs (AMD EPYC)."]}}